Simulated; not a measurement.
{"formula": "AgGaSe2", "space_group": "I-42d", "property": "the band gap as a Kohn–Sham gap plus an explicit derivative discontinuity", "method": {"name": "the GLLB-SC potential, starting from the crystal as relaxed in r²SCAN", "program": "GPAW 26.7.0", "run_in": "GLLB-SC", "in_general": "Kuisma and colleagues' potential (2010) models exact exchange, and jumps when an electron is added. It runs self-consistently on the ground state's structure, in any antiferromagnetic order, without spin–orbit coupling. Against measured gaps (Tran and Blaha's list, 2017), at measured cells, ours err by 0.35 eV without bias for 29 common s–p semiconductors. They average 0.8 eV too high for 19 wide-gap insulators, and 0.9 too low for four copper(I) compounds. GPAW gives the levels and the discontinuity, and our own scripts find the band edges. Any check in JDFTx uses pseudopotentials from an atomic solver of our own, since it can't read GPAW's files."}, "structure": {"cell": {"a": 6.016, "c": 10.995}, "sites": [["Ag", "4a", 0, 0, 0], ["Ga", "4b", 0, 0, 0.5], ["Se", "8d", 0.2823, 0.25, 0.125]], "relaxed_in": "r²SCAN", "starting_structure": "a measured one from the Crystallography Open Database"}, "values": {"band_gap_in_GLLB-SC_in_eV": 1.12, "excess_of_the_least_direct_gap_over_the_band_gap_in_GLLB-SC_in_eV": 0}, "notes_on_the_results": {"notes": ["Band gap in GLLB-SC, by GPAW, on the structure that r²SCAN gave: 1.12 eV, direct, at Γ.", "The Kohn–Sham levels lie 0.79 eV apart, and the derivative discontinuity raises the empty ones by 0.33 eV.", "Band gap in r²SCAN itself, by our DFT code in the ground state: 0.84 eV, direct, at Γ."]}, "run_times": {"this_calculation": ["GPAW, GLLB-SC ground state and band-edge search (8 atoms, 5×5×5 k-mesh): 97 s on 16 vCPUs (Intel Xeon)."]}}